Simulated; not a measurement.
{"formula": "Pd6InTe2", "space_group": "P-62m", "property": "optical response and colour of a metal", "method": {"name": "r²SCAN", "program": "dft", "known_error": "In our tests on 21 metals, its reflectance near 633 nm missed the measured one by 4 percentage points in the median, but by 19 to 28 in copper, TiN and AuAl₂, and in an earlier test by 38 in VN."}, "notes": ["The spectrum is that of independent particles, without local fields or spin–orbit coupling. The free electrons' damping isn't calculated, but taken as 0.1 eV. The transitions between bands are smeared by 0.1 eV, and their lifetimes, which would smooth peaks and dips, are left out.", "A reflectance is a flat surface's at normal incidence, and the colour is that of its mirror reflection in daylight. They and ε are means over polarisations. The film is free-standing and has that mean ε, and the sunlight is AM1.5G. The sphere is far smaller than the wavelength, and a value for a range is a mean over photon energy.", "The lowest plasmon is taken as the first energy at which ε₁ rises through zero with an ε₂ under 2, or under 5 if that zero is sharp."], "structure": {"cell": {"a": 7.127, "c": 3.68}, "sites": [["Pd", "3f", 0.3895, 0, 0], ["Pd", "3g", 0.729, 0, 0.5], ["In", "1a", 0, 0, 0], ["Te", "2d", "1/3", "2/3", 0.5]], "relaxed_in": "r²SCAN", "starting_structure": "a calculated one from the Alexandria database"}, "values": {"unscreened_plasma_energy_of_free_electrons_eV": 3.5, "least_unscreened_plasma_energy_over_polarisations_eV": 3.13, "polarisation_of_plasmon_and_onset": "along c", "lowest_plasmon_eV": null, "interband_onset_eV": null, "reflectance_percent": {"450 nm": 53, "550 nm": 55, "633 nm": 59, "650 nm": 60}, "permittivity_at_633_nm": {"ε1": -5.5, "ε2": 22}, "interband_ε2": {"0.5 eV": 56, "0.75 eV": 40, "1 eV": 24, "1.25 eV": 20, "1.5 eV": 28, "2 eV": 21, "3 eV": 10, "5 eV": 4.8}, "plasmonic_quality_−ε1/ε2_at_633_nm": 0.25, "colour_CIELAB": {"L*": 80, "a*": 1, "b*": 3, "C*": 3}, "sunlight_absorbed_by_an_opaque_piece_percent": 42, "daylight_through_a_10_nm_film_percent": 23, "width_of_hyperbolic_range_eV": 0.0, "absorption_of_a_small_sphere_in_water_um2_per_um3": {"400 to 700 nm": 18, "700 to 1350 nm": 4.9}, "mean_interband_ε2_from_800_to_2500_nm": 31}, "ground_state": {"method": "r²SCAN", "program": "dft", "energy_above_hull_meV_per_atom": 94, "magnetic_order": "none"}, "notes_on_the_results": {"notes": ["The free electrons' plasma energy is 3.50 eV (3.1 across c and 4.1 along c). The plasmon is given for light polarised along c, where the crystal conducts best. That polarisation's ε₁ first rises through zero at 2.89 eV, but with an ε₂ of 10 that is too damped to count as a plasmon. That polarisation has no plasmon up to 24 eV.", "Up to 8 eV, the mean ε₂ of the transitions between bands has a local peak of 34 at 1.7 eV. For light polarised along c, the ε₂ of the transitions between bands is already over 1 at 0.3 eV, the lowest energy that is looked at, so no onset is given.", "At 633 nm, by axis, ε is −7.6 + 26i across c and −1.4 + 16i along c. Depending on the polarisation, it reflects 63% across c and 51% along c, a contrast of 12 points.", "The absorption of a small sphere of it in water has no strong, clear peak between 0.5 and 5 eV, but rises to 83 μm² per μm³ by 5 eV. The sphere's plasmon needs ε₁ near −3.5 and a small ε₂.", "From 1.06 eV to 1.73 eV, ε₁ is negative for one polarisation and positive for another, and that is the widest of several such stretches. But to count as hyperbolic it has to be larger in size than ε₂ in both, and no such range is 0.05 eV wide. Within that stretch it comes nearest at 1.59 eV, where ε is 17 + 38i across c and −9.6 + 21i along c."]}, "run_times": {"this_property": ["r²SCAN single point with independent-particle optics (9 atoms, 432 k-points, 156 bands, k·p interpolation between the k-points): 2.9 min on 4 vCPUs (Intel Xeon)."]}}